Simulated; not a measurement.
{"material": "amorphous Ga₀.₈Hf₀.₂O₁.₆ on monolayer WSe₂", "family": "amorphous insulators on monolayer channels", "design": {"channel": "WSe2", "host": "Ga", "guest": "Hf", "share": 0.2, "nitrogen": 0}, "what": "one periodic stack of amorphous Ga₀.₈Hf₀.₂O₁.₆ and monolayer WSe₂, with two interfaces", "formula": "Ga44Hf11W12H8O92Se24", "method": "A stack is periodic, with one perfect trigonal prismatic sheet of 12 formula units between the two faces of a film of the insulator. The film was melted and quenched alone by the learned potential PET-MAD, with every mass set to 25 u, and four hydrogens on each face, which extra anions balance (two H₂O in an oxide). Restraints kept it within 21 Å, the anions apart, and each hydrogen on an anion near its face. That potential, with D3's dispersion, laid the sheet on the film and set the stack's height. Then r²SCAN+rVV10 relaxed its atoms for up to about eight steps at Γ, and r²SCAN at one other k-point lined up the sheet and the film's middle by the potentials at their atoms. The insulator's edges are medians over 6 cells of the glass alone, which PET-MAD quenched and r²SCAN relaxed. They are from PBE0 with 1/ε∞ of exact exchange, in one snapshot of PET-MAD's zero-point and 300 K vibrations. The sheet is cut from the 2H crystal, as r²SCAN+rVV10 relaxes that. Its edges are the free sheet's in HSE06, each moved as spin–orbit coupling moves r²SCAN's. The code is our DFT code, but for the crystal, the spin–orbit shifts and the glass's ε∞, which are VASP's.", "check_against_measurements": {"summary": "This method failed its check, against 20 barriers for holes by photoemission on MoS₂ and WS₂ of one or more layers. A change of insulator was 1.31 eV off (root mean square), where 0.5 was allowed and predicting no change gives 1.28. The values were 1.0 eV off, and the worst, one each of TiO₂ and ZnO, 2.5 eV. Three changes of channel on silica were 0.95 eV off, against 0.57. Six conduction edges by internal photoemission were from 0.4 eV too low to 1.4 eV too high. These figures are from before hydrogen was tethered to the anions in the melt. The channel's gap, which the barrier for electrons subtracts, is unchecked, as are the density, the permittivity and the bonds.", "properties": {}}, "caveats": ["The barriers rest on the dipoles of the film's faces, which the potential and the assumed amount of hydrogen set, and the standard errors leave that out. The potential feels no long-range field, and nothing keeps a film unpolarised. So a stack's barriers are for the film's middle, between faces whose own can differ by 2 eV. An insulator that is grown on a sheet may meet it quite differently, and its screening of the sheet's gap isn't included.", "A stack has a gap if r²SCAN gives it over 0.3 eV at its one k-point. The others are averaged in, and the mean is unsound if they are the majority.", "By our own rule, a cell is partly crystallised if its cations' strongest Bragg peak is over half a perfect crystal's. Glassy ones have 0.15 to 0.4 of it, and some lie between.", "The hybrid's gaps of these glasses can miss those of real films by about 2 eV either way. Silica's is 9.9 eV against a measured 8.9 (Afanas'ev and Stesmans, 2000).", "The quick quench leaves defects in some films, such as molecules of water, or silicon with under four anions."], "this_stack": {"electron_barrier_ev": -0.251, "hole_barrier_ev": 3.563, "r2scan_gap_at_one_k_point_ev": 1.613}, "mean_of_all_stacks": {"electron_barrier_ev": -0.047, "hole_barrier_ev": 3.36, "percent_with_a_gap": 100.0}, "partly_crystallised": false, "strongest_bragg_peak_of_the_cations": 0.167, "closest_pair_across_without_hydrogen": {"atoms": "Se–O", "angstrom": 3.04}, "hydrogens_on_no_anion": 0, "oxygens_with_two_or_more_hydrogens": 1, "quench_ps": 15.0, "structure_from_learned_potential": {"lattice_angstrom": [[11.424, 0.0, 0.0], [-5.712, 9.894, 0.0], [0.0, 0.0, 26.062]], "sites_fractional": [["W", 0.1611, 0.6635, 0.0626], ["Se", 0.8289, 0.3301, 0.9987], ["Se", 0.8275, 0.3299, 0.1264], ["W", 0.3278, 0.9968, 0.0622], ["Se", 0.9945, 0.6633, 0.9985], ["Se", 0.9946, 0.6631, 0.1262], ["W", 0.16, 0.162, 0.0627], ["Se", 0.8267, 0.8298, 0.9993], ["Se", 0.8264, 0.8283, 0.1269], ["W", 0.3285, 0.4962, 0.0627], ["Se", 0.9924, 0.1609, 0.9997], ["Se", 0.9933, 0.1617, 0.1265], ["W", 0.4945, 0.8293, 0.0628], ["Se", 0.1611, 0.497, 0.9998], ["Se", 0.162, 0.4964, 0.1262], ["W", 0.4943, 0.3306, 0.0616], ["Se", 0.1601, 0.9959, 0.9987], ["Se", 0.1605, 0.9949, 0.1258], ["W", 0.6604, 0.6628, 0.0627], ["Se", 0.3259, 0.3288, 0.9985], ["Se", 0.3277, 0.329, 0.1261], ["W", 0.826, 0.9949, 0.0634], ["Se", 0.4943, 0.6628, 0.9987], ["Se", 0.4938, 0.6626, 0.1266], ["W", 0.6612, 0.1636, 0.0623], ["Se", 0.3281, 0.8297, 0.9988], ["Se", 0.3278, 0.8303, 0.1259], ["W", 0.8281, 0.4969, 0.0625], ["Se", 0.4947, 0.1632, 0.9982], ["Se", 0.4944, 0.1649, 0.125], ["W", 0.9931, 0.8289, 0.0626], ["Se", 0.6621, 0.4976, 0.9984], ["Se", 0.6606, 0.4958, 0.1261], ["W", 0.9942, 0.3289, 0.063], ["Se", 0.6609, 0.9958, 0.9989], ["Se", 0.6595, 0.997, 0.1265], ["Ga", 0.6595, 0.7863, 0.6683], ["O", 0.4496, 0.5114, 0.5743], ["Ga", 0.6935, 0.7856, 0.3625], ["O", 0.7445, 0.0181, 0.4641], ["O", 0.5159, 0.4185, 0.7661], ["Ga", 0.6043, 0.7899, 0.7894], ["O", 0.5557, 0.9459, 0.5903], ["O", 0.1246, 0.1419, 0.3325], ["O", 0.4269, 0.0246, 0.2193], ["O", 0.6202, 0.4493, 0.8572], ["O", 0.2465, 0.2069, 0.764], ["Ga", 0.5918, 0.2944, 0.6589], ["O", 0.9442, 0.8884, 0.5012], ["Ga", 0.6201, 0.5304, 0.583], ["O", 0.3796, 0.9182, 0.411], ["O", 0.0022, 0.8771, 0.7839], ["O", 0.3049, 0.6834, 0.5388], ["Ga", 0.8509, 0.0365, 0.7293], ["O", 0.6586, 0.1785, 0.6514], ["O", 0.2392, 0.1015, 0.2392], ["Ga", 0.4021, 0.9123, 0.6203], ["O", 0.4928, 0.9064, 0.4844], ["Hf", 0.196, 0.0254, 0.7889], ["O", 0.575, 0.6558, 0.8367], ["Hf", 0.448, 0.7415, 0.2922], ["Ga", 0.7428, 0.0697, 0.6196], ["O", 0.6904, 0.9678, 0.6819], ["Ga", 0.6791, 0.5732, 0.4576], ["O", 0.0193, 0.1989, 0.7401], ["O", 0.601, 0.6539, 0.4202], ["Ga", 0.1421, 0.5407, 0.3811], ["O", 0.3243, 0.388, 0.3956], ["Ga", 0.2635, 0.0793, 0.6554], ["O", 0.7958, 0.4091, 0.4867], ["O", 0.111, 0.3978, 0.3354], ["O", 0.8251, 0.7508, 0.3292], ["O", 0.8339, 0.9627, 0.5925], ["O", 0.006, 0.4064, 0.5385], ["O", 0.0834, 0.0762, 0.8413], ["Ga", 0.0608, 0.8356, 0.5294], ["O", 0.7199, 0.6175, 0.5254], ["O", 0.2931, 0.6802, 0.7348], ["Ga", 0.089, 0.1189, 0.2604], ["O", 0.8468, 0.8759, 0.6974], ["Hf", 0.2175, 0.785, 0.7056], ["O", 0.9406, 0.9597, 0.246], ["O", 0.0982, 0.8861, 0.3867], ["Hf", 0.1207, 0.585, 0.5771], ["O", 0.7063, 0.6864, 0.6238], ["O", 0.475, 0.7147, 0.6378], ["Hf", 0.2306, 0.8258, 0.361], ["Ga", 0.9395, 0.7113, 0.7583], ["Hf", 0.9257, 0.0343, 0.462], ["O", 0.4226, 0.9314, 0.6921], ["O", 0.8597, 0.403, 0.8002], ["O", 0.5065, 0.8897, 0.7978], ["O", 0.9497, 0.7883, 0.5867], ["Hf", 0.1274, 0.2663, 0.8125], ["O", 0.9997, 0.4508, 0.7067], ["O", 0.6367, 0.1826, 0.4071], ["O", 0.0183, 0.1634, 0.5241], ["Ga", 0.9143, 0.925, 0.835], ["O", 0.6258, 0.792, 0.5357], ["Ga", 0.7319, 0.6367, 0.8521], ["O", 0.0414, 0.665, 0.522], ["O", 0.0912, 0.0265, 0.6354], ["Ga", 0.4591, 0.6842, 0.5665], ["Ga", 0.3857, 0.1062, 0.5367], ["O", 0.5766, 0.8506, 0.2377], ["O", 0.1145, 0.8315, 0.2779], ["O", 0.3076, 0.3638, 0.8483], ["Hf", 0.5805, 0.9922, 0.414], ["O", 0.113, 0.3375, 0.9004], ["Ga", 0.438, 0.5667, 0.3826], ["O", 0.6444, 0.3858, 0.5967], ["Ga", 0.2953, 0.9765, 0.2664], ["Ga", 0.2104, 0.0712, 0.3722], ["Ga", 0.0236, 0.6359, 0.2731], ["Hf", 0.0903, 0.3436, 0.6742], ["Ga", 0.7943, 0.7989, 0.5561], ["O", 0.852, 0.7904, 0.8812], ["O", 0.6442, 0.2003, 0.8425], ["O", 0.9721, 0.703, 0.6878], ["O", 0.5642, 0.1873, 0.518], ["Ga", 0.305, 0.8159, 0.4776], ["Ga", 0.2903, 0.3525, 0.5609], ["O", 0.9139, 0.1746, 0.8457], ["Hf", 0.7884, 0.3351, 0.5561], ["Ga", 0.4746, 0.4665, 0.8298], ["O", 0.3298, 0.6449, 0.3729], ["Ga", 0.6241, 0.2827, 0.4568], ["O", 0.3259, 0.994, 0.8255], ["O", 0.6119, 0.8928, 0.3569], ["O", 0.9269, 0.1913, 0.641], ["Ga", 0.3793, 0.6184, 0.6943], ["O", 0.5547, 0.6995, 0.7281], ["O", 0.3426, 0.8371, 0.2995], ["O", 0.1257, 0.4378, 0.8076], ["O", 0.0862, 0.6867, 0.7713], ["Ga", 0.1572, 0.431, 0.2651], ["O", 0.2547, 0.3968, 0.4959], ["Ga", 0.924, 0.8033, 0.2673], ["Ga", 0.8013, 0.2206, 0.8129], ["O", 0.3147, 0.5828, 0.256], ["O", 0.7198, 0.4201, 0.706], ["Ga", 0.0098, 0.1176, 0.5935], ["Ga", 0.6409, 0.9659, 0.526], ["O", 0.7518, 0.1237, 0.754], ["Ga", 0.3748, 0.3376, 0.7229], ["O", 0.1114, 0.2743, 0.2346], ["Ga", 0.6009, 0.0688, 0.7102], ["O", 0.2918, 0.4326, 0.7062], ["O", 0.186, 0.5151, 0.633], ["O", 0.1757, 0.2772, 0.6146], ["O", 0.7648, 0.1512, 0.5549], ["O", 0.8502, 0.8935, 0.4059], ["O", 0.3665, 0.0536, 0.6064], ["Ga", 0.0396, 0.5071, 0.7752], ["O", 0.3439, 0.2404, 0.53], ["Ga", 0.9504, 0.8466, 0.6511], ["O", 0.7851, 0.5956, 0.7889], ["O", 0.2291, 0.1391, 0.4353], ["Ga", 0.4997, 0.059, 0.8108], ["O", 0.5425, 0.6458, 0.3247], ["O", 0.0274, 0.216, 0.4269], ["O", 0.7829, 0.9247, 0.793], ["Hf", 0.6688, 0.3771, 0.7871], ["O", 0.0386, 0.4958, 0.2419], ["Ga", 0.0683, 0.3364, 0.4862], ["Ga", 0.9737, 0.5663, 0.4608], ["O", 0.0731, 0.6275, 0.3402], ["O", 0.5438, 0.1749, 0.7519], ["Ga", 0.8885, 0.5072, 0.675], ["O", 0.9149, 0.4841, 0.6088], ["Ga", 0.1439, 0.2821, 0.3725], ["O", 0.2181, 0.7696, 0.6285], ["O", 0.5424, 0.3894, 0.4513], ["O", 0.4112, 0.2544, 0.6698], ["O", 0.8556, 0.6261, 0.4299], ["O", 0.1612, 0.7057, 0.4327], ["Ga", 0.9191, 0.7803, 0.39], ["O", 0.2147, 0.9666, 0.715], ["O", 0.25, 0.929, 0.515], ["O", 0.8826, 0.6372, 0.2431], ["Ga", 0.3435, 0.3088, 0.4593], ["O", 0.0363, 0.4493, 0.4374], ["O", 0.3211, 0.036, 0.3345], ["H", 0.6733, 0.9065, 0.2382], ["H", 0.4791, 0.9814, 0.227], ["H", 0.964, 0.4406, 0.2194], ["H", 0.3135, 0.1825, 0.2251], ["H", 0.2043, 0.3545, 0.9068], ["H", 0.4179, 0.8241, 0.7836], ["H", 0.9333, 0.2038, 0.8811], ["H", 0.1283, 0.4211, 0.8844]]}, "structure_after_r2scan": {"lattice_angstrom": [[11.424, 0.0, 0.0], [-5.712, 9.894, 0.0], [0.0, 0.0, 26.062]], "sites_fractional": [["W", 0.096, 0.6759, 0.0559], ["Se", 0.7628, 0.3414, 0.9916], ["Se", 0.7631, 0.3417, 0.12], ["W", 0.2633, 0.0088, 0.056], ["Se", 0.93, 0.6751, 0.9915], ["Se", 0.9298, 0.6758, 0.12], ["W", 0.0961, 0.1743, 0.0561], ["Se", 0.7624, 0.8418, 0.992], ["Se", 0.7637, 0.8417, 0.1203], ["W", 0.2647, 0.5092, 0.0565], ["Se", 0.9288, 0.1735, 0.992], ["Se", 0.9298, 0.1746, 0.1203], ["W", 0.4297, 0.8413, 0.0564], ["Se", 0.097, 0.5094, 0.9926], ["Se", 0.0954, 0.5078, 0.1193], ["W", 0.4328, 0.3422, 0.0562], ["Se", 0.0965, 0.0083, 0.9915], ["Se", 0.0954, 0.0075, 0.1199], ["W", 0.5963, 0.6755, 0.0563], ["Se", 0.2666, 0.3419, 0.9939], ["Se", 0.2646, 0.3412, 0.1203], ["W", 0.7629, 0.008, 0.0561], ["Se", 0.4299, 0.6752, 0.992], ["Se", 0.4303, 0.6755, 0.1209], ["W", 0.5963, 0.1747, 0.056], ["Se", 0.2636, 0.8422, 0.992], ["Se", 0.2622, 0.8414, 0.1202], ["W", 0.7641, 0.509, 0.0559], ["Se", 0.4304, 0.175, 0.9917], ["Se", 0.4303, 0.1752, 0.1202], ["W", 0.9296, 0.8415, 0.0555], ["Se", 0.5979, 0.51, 0.9918], ["Se", 0.5981, 0.5093, 0.1204], ["W", 0.9288, 0.3404, 0.0557], ["Se", 0.596, 0.0077, 0.9919], ["Se", 0.5971, 0.0084, 0.12], ["Ga", 0.6729, 0.7796, 0.6726], ["O", 0.4712, 0.5088, 0.5774], ["Ga", 0.7109, 0.7843, 0.3638], ["O", 0.7533, 0.019, 0.4654], ["O", 0.5294, 0.4133, 0.7695], ["Ga", 0.6164, 0.7843, 0.7928], ["O", 0.5666, 0.9402, 0.5919], ["O", 0.1515, 0.143, 0.3339], ["O", 0.4343, 0.0139, 0.2138], ["O", 0.6367, 0.445, 0.8596], ["O", 0.2591, 0.2034, 0.7659], ["Ga", 0.6064, 0.2898, 0.6601], ["O", 0.9578, 0.8886, 0.5029], ["Ga", 0.6418, 0.5287, 0.5855], ["O", 0.393, 0.9229, 0.4078], ["O", 0.0157, 0.8742, 0.7863], ["O", 0.3224, 0.6654, 0.5456], ["Ga", 0.8623, 0.0301, 0.7328], ["O", 0.6707, 0.1722, 0.6539], ["O", 0.241, 0.0836, 0.2358], ["Ga", 0.416, 0.9133, 0.6223], ["O", 0.4983, 0.8943, 0.4831], ["Hf", 0.2086, 0.0231, 0.7914], ["O", 0.5907, 0.6511, 0.8395], ["Hf", 0.4631, 0.7345, 0.2909], ["Ga", 0.7572, 0.0647, 0.6215], ["O", 0.7051, 0.9637, 0.6839], ["Ga", 0.6988, 0.576, 0.4597], ["O", 0.0304, 0.1915, 0.7418], ["O", 0.6191, 0.6558, 0.4227], ["Ga", 0.1563, 0.5355, 0.3821], ["O", 0.3411, 0.3911, 0.3988], ["Ga", 0.2776, 0.0777, 0.6577], ["O", 0.8135, 0.4058, 0.4889], ["O", 0.126, 0.393, 0.3371], ["O", 0.8401, 0.7438, 0.3335], ["O", 0.8522, 0.9622, 0.596], ["O", 0.025, 0.4035, 0.5417], ["O", 0.097, 0.0738, 0.8437], ["Ga", 0.0725, 0.8308, 0.5307], ["O", 0.7377, 0.6193, 0.5279], ["O", 0.3073, 0.6801, 0.7361], ["Ga", 0.1009, 0.1098, 0.2621], ["O", 0.8601, 0.8698, 0.7008], ["Hf", 0.2298, 0.7823, 0.707], ["O", 0.9488, 0.9503, 0.2525], ["O", 0.1191, 0.8897, 0.387], ["Hf", 0.1443, 0.5856, 0.5802], ["O", 0.7244, 0.685, 0.6265], ["O", 0.4945, 0.7109, 0.6408], ["Hf", 0.242, 0.8196, 0.3569], ["Ga", 0.9518, 0.7103, 0.7592], ["Hf", 0.9334, 0.0325, 0.4646], ["O", 0.4362, 0.9299, 0.6938], ["O", 0.8732, 0.3984, 0.8027], ["O", 0.5193, 0.8852, 0.7993], ["O", 0.9657, 0.7887, 0.5883], ["Hf", 0.1421, 0.2654, 0.8158], ["O", 0.0065, 0.4445, 0.7086], ["O", 0.6548, 0.1828, 0.4081], ["O", 0.0315, 0.1616, 0.5263], ["Ga", 0.9286, 0.922, 0.8382], ["O", 0.6441, 0.7956, 0.5376], ["Ga", 0.7478, 0.6325, 0.8545], ["O", 0.0595, 0.6624, 0.5246], ["O", 0.1051, 0.0269, 0.6384], ["Ga", 0.4806, 0.6811, 0.5699], ["Ga", 0.397, 0.104, 0.5371], ["O", 0.5903, 0.8447, 0.237], ["O", 0.1263, 0.8191, 0.2797], ["O", 0.3212, 0.3592, 0.8503], ["Hf", 0.5937, 0.9913, 0.4135], ["O", 0.1215, 0.3487, 0.8973], ["Ga", 0.4545, 0.5702, 0.3853], ["O", 0.6632, 0.3819, 0.5979], ["Ga", 0.3059, 0.9663, 0.262], ["Ga", 0.2411, 0.074, 0.3723], ["Ga", 0.029, 0.6211, 0.2744], ["Hf", 0.1021, 0.3403, 0.6787], ["Ga", 0.81, 0.8001, 0.5581], ["O", 0.8675, 0.7861, 0.8837], ["O", 0.6572, 0.1968, 0.8449], ["O", 0.9854, 0.7012, 0.6887], ["O", 0.572, 0.1741, 0.5168], ["Ga", 0.3169, 0.8313, 0.4712], ["Ga", 0.3094, 0.3532, 0.564], ["O", 0.926, 0.1698, 0.8482], ["Hf", 0.814, 0.336, 0.5582], ["Ga", 0.4896, 0.4617, 0.8339], ["O", 0.3437, 0.645, 0.374], ["Ga", 0.6401, 0.2805, 0.4587], ["O", 0.3382, 0.9897, 0.8264], ["O", 0.6293, 0.8921, 0.3586], ["O", 0.9415, 0.1941, 0.6417], ["Ga", 0.3881, 0.6131, 0.6951], ["O", 0.5657, 0.6945, 0.7314], ["O", 0.3553, 0.8274, 0.297], ["O", 0.1446, 0.4351, 0.8019], ["O", 0.0979, 0.6838, 0.7719], ["Ga", 0.1702, 0.4218, 0.2662], ["O", 0.2739, 0.3954, 0.4985], ["Ga", 0.9367, 0.7945, 0.2706], ["Ga", 0.8138, 0.216, 0.8158], ["O", 0.3306, 0.5707, 0.2578], ["O", 0.7318, 0.4169, 0.7074], ["Ga", 0.0262, 0.1201, 0.5961], ["Ga", 0.6452, 0.9639, 0.5265], ["O", 0.7649, 0.1191, 0.7566], ["Ga", 0.3899, 0.3347, 0.7258], ["O", 0.1197, 0.2634, 0.2369], ["Ga", 0.6147, 0.0644, 0.713], ["O", 0.3063, 0.4279, 0.7083], ["O", 0.2025, 0.5183, 0.6402], ["O", 0.1904, 0.2802, 0.6166], ["O", 0.7749, 0.1462, 0.557], ["O", 0.8682, 0.8965, 0.4076], ["O", 0.3777, 0.0515, 0.6072], ["Ga", 0.0502, 0.5044, 0.7766], ["O", 0.3596, 0.2404, 0.5325], ["Ga", 0.9633, 0.8459, 0.6526], ["O", 0.7996, 0.5921, 0.7905], ["O", 0.2836, 0.1424, 0.4354], ["Ga", 0.5127, 0.0545, 0.814], ["O", 0.5583, 0.6447, 0.327], ["O", 0.0528, 0.2105, 0.4296], ["O", 0.7954, 0.9188, 0.7958], ["Hf", 0.6827, 0.3732, 0.7894], ["O", 0.0497, 0.4846, 0.2443], ["Ga", 0.0893, 0.3357, 0.4885], ["Ga", 0.9922, 0.5663, 0.4627], ["O", 0.0839, 0.6185, 0.3413], ["O", 0.5585, 0.171, 0.7547], ["Ga", 0.9007, 0.5056, 0.6764], ["O", 0.9326, 0.4839, 0.6109], ["Ga", 0.1639, 0.2803, 0.3732], ["O", 0.2322, 0.7695, 0.6295], ["O", 0.5646, 0.3932, 0.4547], ["O", 0.4269, 0.2512, 0.6725], ["O", 0.8767, 0.6311, 0.4339], ["O", 0.1727, 0.7054, 0.4322], ["Ga", 0.9404, 0.7851, 0.3931], ["O", 0.2284, 0.9643, 0.7172], ["O", 0.2607, 0.9281, 0.5151], ["O", 0.8897, 0.6276, 0.2463], ["Ga", 0.3665, 0.3118, 0.4611], ["O", 0.0561, 0.4481, 0.4405], ["O", 0.3345, 0.0272, 0.3296], ["H", 0.6871, 0.8961, 0.2339], ["H", 0.4901, 0.9744, 0.2215], ["H", 0.0316, 0.4737, 0.2075], ["H", 0.3099, 0.1578, 0.2162], ["H", 0.1982, 0.3568, 0.9169], ["H", 0.4308, 0.8191, 0.7847], ["H", 0.9392, 0.1954, 0.8842], ["H", 0.1506, 0.4401, 0.8858]]}, "definitions": "The barrier for holes is the channel's valence edge less the insulator's, and that for electrons is the insulator's conduction edge less the channel's. By our own rule, the glass's valence edge passes over one filled level for every 20 anions, which in oxides usually puts it 0.2 to 0.7 eV under the highest, and with nitrogen can put it further. Its conduction edge passes over up to as many empty levels that are spread over fewer than ten atoms.", "run_times": ["r²SCAN and HSE06 on the channel in our DFT code, 2 runs (3 to 12 atoms): 24 to 45 s each on 16 vCPUs (AMD EPYC, Intel Xeon).", "melt, quench and vibrations of the glass with PET-MAD, 6 runs (117 atoms): 2,492 to 3,789 s each on 4 vCPUs (AMD EPYC).", "r²SCAN relaxation of the glass in our DFT code, 6 runs (117 atoms): 137 to 521 s each on 16 vCPUs (AMD EPYC, Intel Xeon).", "levels of the glass in our DFT code, once with HSE06 and twice with dielectric-dependent PBE0, 6 runs (117 atoms): 489 to 868 s each on 16 vCPUs (AMD EPYC).", "melt and quench of the film with PET-MAD, 16 runs (155 atoms): 986 to 3,348 s each on 4 vCPUs (AMD EPYC, Intel Xeon).", "relaxation of the sheet on the film with PET-MAD and D3, 16 runs (191 atoms): 462 to 905 s each on 4 vCPUs (AMD EPYC, Intel Xeon).", "r²SCAN+rVV10 relaxation of the stack in our DFT code, 16 runs (191 atoms): 114 to 314 s each on 16 vCPUs (AMD EPYC, Intel Xeon)."]}